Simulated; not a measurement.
{"material": "amorphous SiO₂/largely crystalline HfO₂ with an oxide layer of 75% B and 25% Li", "family": "dipole layers between amorphous silica and largely crystalline hafnia", "design": {"dopant": "Li", "codopant": "B", "share": 75}, "added_cations_1e14_per_cm2": {"B": 5.44, "Li": 1.81}, "method": "Learned potentials made this structure. NEP89 quenched the two films, and PET-MAD relaxed them, and then, with every mass set to 25 u, melted the middle of the stack at 5000 K, held it at 3200 K for 4.5 ps, cooled it to 1400 K in 9 ps and then to 100 K, and relaxed it. r²SCAN at 500 eV (PAW, Γ point, dipole correction) then relaxed it for up to 12 steps, towards 0.12 eV/Å. Atoms tagged 0 stayed where the potentials put them, and those tagged 2 moved as one body. The undoped stacks' and crystalline oxides' values were calculated beforehand in the DFT code, with the same PAW files. A threshold shift is the vacuum step of a blank, which is the same stack with a layer of HfO₂, less this stack's.", "check_against_measurements": "This method missed its check: for six elements, differences between mean shifts were 0.32 V off, where 0.25 was allowed and predicting no change gives 0.44. That supports a large change's direction, and not its size. The other quantities are unchecked. No measured shift was compared for B. No measured shift was compared for Li.", "limits": "There is no silicon channel, gate metal or fixed charge, and the layer was put at the interface by hand. The potentials have no explicit long-range electrostatics. PET-MAD's energies favour large dipoles more than r²SCAN's do, so it probably exaggerates differences between layers. The slab's free faces can set its gap. The melt's height is fixed by an assumed volume for each oxide, which the added thickness mostly repeats.", "note": "This is one small glass. Its step scatters from glass to glass by 0.6 to 1.2 V, depending on the layer, so only the mean of many is a prediction. A state's shares are as the DFT code divides it among the atoms, and another division would give other shares.", "zero_of_the_shifts": "The blank only adds HfO₂ to HfO₂, which should shift nothing, yet its vacuum step lies 0.26 ± 0.05 V from that of the stack with no layer, for an unknown cause. So the zero of these shifts is unsure by about that much, and those from the blank were mostly more negative than the measured ones.", "threshold_shift_of_all_cells_V": {"mean": -0.619, "standard_error": 0.096, "cells": 128, "mean_from_the_stack_with_no_layer": -0.355}, "r2SCAN": {"vacuum_step_hafnia_less_silica_eV": -1.245, "slab_gap_eV": 4.073, "highest_filled_state_shares": {"O": 0.95, "Si": 0.0, "Hf": 0.04, "B": 0.0, "Li": 0.0}, "lowest_empty_state_shares": {"O": 0.46, "Si": 0.0, "Hf": 0.54, "B": 0.0, "Li": 0.0}, "threshold_shift_V": 0.329, "largest_force_left_eV_per_angstrom": 0.807, "dopants": {"B": {"effective_coordination_number": 3.13, "oxygen_bond_angstrom": 1.383, "share_of_its_oxygens_on_Si": 0.24, "share_of_its_oxygens_on_Hf": 0.71}, "Li": {"effective_coordination_number": 3.53, "oxygen_bond_angstrom": 2.074, "share_of_its_oxygens_on_Si": 0.38, "share_of_its_oxygens_on_Hf": 1.0}}, "Si_O_Si_bridges": 44, "oxygens_on_one_Si": 8, "O_O_bonds": 0}, "structure_from_the_learned_potentials": {"cell_angstrom": [10.5, 10.5, 29.0], "elements": "O O O O O O O O O O Si O O Si O Si O Si Si Si O O Si O Si Si O O O O O O O O O Si Si Si Si O O O O Si Si Si Si O O O O O O Si O Si Si Si O Si Si O O O Si O O O O O O O O O Hf O O Hf O O O O Hf Hf O Hf Hf O O O O O O O Hf Hf Hf O O O Hf O O O O Hf O O O O O Hf Hf O O O O Hf O O O Hf Hf O O Hf Hf O O O Hf O Hf O O Hf Hf O Hf O Hf O O O O O O O O B Li B B O B O Li B O B O O", "tags": "111111010110011001101100110001111110100000001100101011010100010101000000212212122222111121121111122112211112221212222211212122112222211111212211111111111111111111", "positions_angstrom": [[1.634, 5.589, 12.088], [3.506, 6.996, 13.152], [9.332, 9.952, 10.931], [1.295, 0.45, 10.265], [9.646, 5.41, 11.505], [8.041, 2.686, 12.313], [4.453, 9.65, 7.015], [10.175, 8.598, 15.56], [8.537, 1.467, 6.567], [8.44, 7.422, 10.628], [3.246, 5.774, 12.147], [7.376, 3.233, 5.254], [0.946, 4.693, 7.256], [3.956, 2.833, 12.393], [5.666, 0.028, 10.77], [6.876, 3.673, 9.177], [5.668, 2.308, 6.779], [5.77, 9.234, 11.71], [1.467, 2.063, 10.51], [7.638, 4.477, 6.295], [7.502, 4.808, 10.177], [6.984, 2.111, 9.646], [7.037, 1.801, 6.039], [3.736, 7.984, 9.074], [9.638, 2.559, 12.633], [10.385, 10.28, 9.764], [4.227, 7.091, 6.668], [0.634, 2.072, 6.847], [2.06, 8.692, 7.149], [10.418, 6.316, 14.045], [6.268, 3.874, 16.646], [3.891, 5.956, 10.668], [10.122, 1.544, 13.776], [0.07, 2.432, 11.296], [10.494, 3.87, 13.346], [10.15, 5.696, 7.279], [8.666, 8.674, 11.667], [1.544, 3.213, 7.585], [5.978, 0.838, 9.426], [6.539, 0.26, 5.662], [0.088, 8.867, 8.981], [5.784, 6.479, 8.644], [7.687, 3.846, 7.793], [4.573, 2.698, 7.904], [4.272, 8.159, 13.971], [4.777, 7.01, 9.817], [0.469, 8.68, 7.399], [9.09, 5.178, 6.154], [5.613, 7.863, 10.882], [5.279, 3.87, 8.819], [7.265, 9.162, 12.315], [10.352, 9.984, 6.623], [2.893, 2.427, 11.209], [9.562, 7.666, 14.394], [9.738, 0.863, 8.754], [0.177, 5.398, 12.74], [5.798, 6.813, 7.037], [8.767, 5.866, 10.219], [4.536, 1.378, 8.86], [9.944, 0.983, 7.153], [3.575, 8.362, 7.485], [6.556, 2.549, 14.153], [6.461, 5.6, 6.208], [3.261, 2.126, 13.666], [6.073, 9.755, 6.878], [4.667, 9.322, 12.884], [9.519, 5.755, 8.772], [6.605, 8.215, 6.726], [3.15, 3.108, 7.244], [6.627, 10.364, 8.294], [1.504, 2.949, 9.172], [10.481, 7.232, 6.882], [4.769, 1.254, 21.929], [1.125, 7.426, 18.045], [1.267, 7.975, 23.319], [1.264, 9.229, 21.736], [9.829, 0.431, 17.366], [6.516, 5.391, 22.218], [1.58, 0.702, 15.205], [1.269, 6.504, 21.931], [6.515, 4.016, 23.689], [8.263, 9.231, 21.736], [10.017, 5.392, 22.218], [4.769, 2.724, 23.32], [5.412, 0.087, 15.441], [3.264, 3.832, 17.256], [1.706, 7.667, 19.891], [5.674, 7.494, 14.485], [8.266, 6.506, 21.928], [3.617, 5.83, 17.34], [2.643, 2.658, 18.792], [1.27, 3.978, 21.739], [3.457, 8.212, 19.346], [6.568, 0.109, 20.116], [3.279, 0.141, 16.048], [4.679, 6.209, 19.08], [1.402, 1.0, 19.176], [3.019, 1.576, 23.746], [3.016, 4.017, 23.697], [6.42, 5.473, 20.194], [8.703, 3.319, 19.782], [10.012, 1.577, 23.746], [3.019, 6.827, 23.746], [6.514, 6.031, 17.653], [9.506, 5.308, 20.044], [7.898, 6.437, 19.214], [6.045, 7.842, 19.388], [6.516, 9.267, 23.694], [8.267, 1.259, 21.92], [4.767, 6.506, 21.927], [3.253, 0.525, 20.121], [10.014, 0.141, 22.219], [4.525, 2.499, 19.914], [6.516, 6.825, 23.745], [10.017, 6.827, 23.744], [4.773, 9.23, 21.734], [4.764, 3.979, 21.738], [3.016, 0.141, 22.218], [4.883, 9.439, 17.337], [2.172, 10.498, 17.616], [1.266, 1.254, 21.936], [5.008, 9.502, 19.378], [4.768, 7.975, 23.318], [8.797, 8.004, 18.394], [3.017, 9.268, 23.687], [8.267, 2.725, 23.315], [1.46, 2.472, 14.472], [0.577, 9.596, 19.456], [8.267, 3.983, 21.733], [6.521, 1.574, 23.743], [8.266, 7.976, 23.32], [10.015, 4.019, 23.69], [6.519, 0.139, 22.218], [2.901, 5.92, 20.144], [4.653, 4.122, 18.86], [6.084, 2.033, 15.955], [10.294, 8.91, 17.65], [5.518, 1.34, 18.467], [1.267, 2.727, 23.323], [8.091, 4.45, 18.139], [3.018, 5.389, 22.223], [10.012, 9.268, 23.691], [10.34, 2.23, 19.681], [1.723, 3.682, 15.965], [3.331, 8.748, 15.146], [4.029, 2.15, 16.317], [3.867, 4.418, 12.74], [6.86, 8.784, 16.086], [9.615, 8.4, 12.938], [8.583, 0.978, 17.461], [10.187, 0.143, 15.127], [6.722, 2.602, 12.828], [5.768, 9.579, 16.304], [6.66, 2.54, 20.122], [6.736, 1.331, 19.315], [8.06, 1.43, 18.684], [2.612, 7.271, 16.723], [6.854, 7.833, 15.096], [5.557, 2.577, 12.041], [6.917, 4.743, 17.426], [8.022, 7.232, 14.718], [7.816, 1.149, 16.372]]}, "structure_after_r2SCAN": {"cell_angstrom": [10.5, 10.5, 29.0], "elements": "O O O O O O O O O O Si O O Si O Si O Si Si Si O O Si O Si Si O O O O O O O O O Si Si Si Si O O O O Si Si Si Si O O O O O O Si O Si Si Si O Si Si O O O Si O O O O O O O O O Hf O O Hf O O O O Hf Hf O Hf Hf O O O O O O O Hf Hf Hf O O O Hf O O O O Hf O O O O O Hf Hf O O O O Hf O O O Hf Hf O O Hf Hf O O O Hf O Hf O O Hf Hf O Hf O Hf O O O O O O O O B Li B B O B O Li B O B O O", "tags": "111111010110011001101100110001111110100000001100101011010100010101000000212212122222111121121111122112211112221212222211212122112222211111212211111111111111111111", "positions_angstrom": [[1.779, 5.002, 11.994], [3.466, 6.785, 12.891], [9.487, 9.898, 11.015], [1.402, 0.396, 10.12], [9.778, 5.107, 11.377], [8.142, 2.329, 12.423], [4.453, 9.65, 7.015], [10.324, 7.95, 15.642], [8.537, 1.467, 6.567], [8.628, 7.309, 10.788], [3.315, 5.503, 11.947], [7.376, 3.233, 5.254], [0.946, 4.693, 7.256], [4.085, 2.701, 12.369], [5.685, -0.061, 10.733], [6.876, 3.673, 9.177], [5.668, 2.308, 6.779], [5.825, 9.137, 11.675], [1.571, 1.987, 10.484], [7.638, 4.477, 6.295], [7.511, 4.793, 10.183], [6.976, 2.111, 9.659], [7.037, 1.801, 6.039], [3.736, 7.984, 9.074], [9.751, 2.246, 12.709], [10.428, 10.277, 9.757], [4.227, 7.091, 6.668], [0.634, 2.072, 6.847], [2.06, 8.692, 7.149], [10.655, 6.12, 13.755], [6.975, 2.881, 16.399], [3.81, 5.847, 10.451], [10.281, 1.197, 13.814], [0.196, 2.226, 11.362], [10.455, 3.608, 13.412], [10.15, 5.696, 7.279], [8.789, 8.626, 11.757], [1.544, 3.213, 7.585], [5.978, 0.838, 9.426], [6.539, 0.26, 5.662], [0.088, 8.867, 8.981], [5.784, 6.479, 8.644], [7.687, 3.846, 7.793], [4.573, 2.698, 7.904], [4.381, 7.787, 13.754], [4.749, 6.968, 9.787], [0.469, 8.68, 7.399], [9.09, 5.178, 6.154], [5.62, 7.748, 10.881], [5.279, 3.87, 8.819], [7.331, 9.11, 12.253], [10.352, 9.984, 6.623], [3.025, 2.255, 11.181], [9.703, 7.298, 14.321], [9.738, 0.863, 8.754], [0.295, 5.008, 12.616], [5.798, 6.813, 7.037], [8.835, 5.773, 10.249], [4.536, 1.378, 8.86], [9.944, 0.983, 7.153], [3.575, 8.362, 7.485], [6.685, 1.376, 14.016], [6.461, 5.6, 6.208], [3.29, 2.259, 13.692], [6.073, 9.755, 6.878], [4.72, 9.127, 12.869], [9.519, 5.755, 8.772], [6.605, 8.215, 6.726], [3.15, 3.108, 7.244], [6.627, 10.364, 8.294], [1.504, 2.949, 9.172], [10.481, 7.232, 6.882], [5.372, 0.081, 21.734], [1.707, 6.781, 18.011], [1.869, 6.802, 23.124], [1.867, 8.056, 21.54], [10.266, -0.299, 17.067], [7.118, 4.218, 22.023], [1.959, 0.131, 15.05], [1.872, 5.331, 21.736], [7.118, 2.843, 23.493], [8.865, 8.058, 21.541], [10.619, 4.22, 22.023], [5.371, 1.551, 23.125], [5.563, -0.841, 15.59], [3.551, 2.976, 17.334], [2.325, 6.327, 19.813], [5.828, 7.062, 14.028], [8.868, 5.334, 21.733], [4.119, 4.933, 17.286], [3.172, 1.73, 18.894], [1.872, 2.805, 21.544], [4.071, 6.997, 19.51], [7.13, -0.957, 19.895], [3.441, -0.576, 16.089], [5.339, 5.142, 18.94], [1.829, 0.149, 19.332], [3.621, 0.403, 23.551], [3.618, 2.844, 23.502], [7.088, 4.356, 20.0], [9.172, 2.396, 19.529], [10.614, 0.404, 23.551], [3.621, 5.655, 23.551], [7.023, 5.026, 17.502], [10.116, 4.328, 19.868], [8.496, 5.499, 19.029], [6.639, 6.795, 19.222], [7.118, 8.095, 23.499], [8.869, 0.086, 21.725], [5.369, 5.333, 21.732], [3.834, -0.602, 19.953], [10.616, -1.032, 22.024], [5.1, 1.458, 19.738], [7.118, 5.652, 23.55], [10.619, 5.654, 23.549], [5.375, 8.057, 21.538], [5.366, 2.806, 21.542], [3.618, -1.031, 22.023], [4.912, 8.356, 17.371], [2.277, 9.604, 17.628], [1.868, 0.081, 21.74], [5.508, 8.43, 19.318], [5.37, 6.802, 23.123], [9.404, 7.102, 18.367], [3.619, 8.095, 23.492], [8.869, 1.552, 23.12], [1.58, 1.95, 14.586], [0.543, 9.136, 19.654], [8.869, 2.81, 21.538], [7.124, 0.401, 23.548], [8.868, 6.803, 23.124], [10.617, 2.846, 23.495], [7.121, -1.034, 22.023], [3.399, 4.65, 19.91], [5.257, 3.074, 18.645], [6.412, 1.062, 15.903], [10.811, 8.268, 17.72], [6.049, 0.307, 18.264], [1.869, 1.554, 23.128], [8.738, 3.583, 17.876], [3.62, 4.216, 22.028], [10.614, 8.096, 23.496], [10.859, 1.489, 19.515], [1.893, 2.886, 16.23], [3.524, 8.13, 15.082], [4.332, 1.37, 16.308], [4.236, 4.301, 12.446], [6.81, 7.672, 16.093], [9.662, 8.395, 13.106], [8.981, 0.073, 17.197], [10.321, -0.542, 15.1], [6.835, 2.006, 12.863], [5.809, 8.552, 16.352], [7.194, 1.474, 19.982], [7.271, 0.296, 19.131], [8.541, 0.508, 18.455], [3.3, 6.606, 16.779], [6.945, 7.163, 14.814], [5.665, 2.293, 12.159], [7.531, 3.788, 17.194], [8.166, 6.726, 14.402], [8.124, 0.064, 16.158]]}, "run_times": ["melt and quench of 2 cells with the learned potential PET-MAD, 64 runs (162 atoms): 2,270 to 5,914 s each on 4 vCPUs (AMD EPYC, Intel Xeon).", "r²SCAN relaxation, 128 runs (162 atoms): 100 to 643 s each on 16 vCPUs (AMD EPYC, Intel Xeon).", "HSE06 single point, 4 runs (162 atoms): 391 to 588 s each on 16 vCPUs (AMD EPYC)."]}